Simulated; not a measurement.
{"formula": "CrPd8Au2", "space_group": "C2/m", "property": "Bader charges", "method": {"name": "r²SCAN, with Bader's analysis of the density", "program": "our DFT code", "known_error": "In our tests on over 100 crystals, our DFT code's and VASP's mean charges of an element differed by 0.01 e in the median, and by about 0.3 e at most, in perchlorates, where our DFT code's match a calculation with all the electrons."}, "notes": ["Sites are numbered by element in the order of the structure's list, and are given only where an element's atoms differ by 0.05 e or more.", "A Bader charge is not an oxidation state: in a salt it's usually smaller, and in an alloy it also counts how the atoms share the space.", "Our own script averages the atoms' charges, and gives any maximum of the density on a bond between two like atoms of a non-metal or metalloid to those atoms.", "Electrons between the atoms, as in an electride, count as an atom's unless the density has a maximum there.", "The values leave out spin–orbit coupling.", "The remaining notes are on the crystal's structure and ground state.", "r²SCAN puts the magnetic metals Cr, Fe and Co too low in energy beside many of their compounds, so one that has been made can seem unstable, most of all where that element is among its competing phases.", "r²SCAN can give a metal moments that are too large, or that the real one lacks, and can choose the wrong order."], "caution": "The crystal's structure or ground state is in some doubt; see the notes after the results.", "structure": {"cell": {"a": 14.181, "b": 3.947, "c": 6.248, "beta": 105.7}, "sites": [["Cr", "2a", 0, 0, 0], ["Pd", "4i", 0.0874, 0, 0.4444], ["Pd", "4i", 0.1785, 0, 0.9087], ["Pd", "4i", 0.3683, 0, 0.8272], ["Pd", "4i", 0.4555, 0, 0.2719], ["Au", "4i", 0.2737, 0, 0.3609]], "relaxed_in": "r²SCAN", "starting_structure": "a calculated one from the Alexandria database"}, "values": {"mean_charges_e": {"Cr": 1.07, "Pd": -0.1, "Au": -0.14}, "charges_of_unlike_sites_e": {"Pd1": -0.06, "Pd2": -0.06, "Pd3": -0.14, "Pd4": -0.13}, "mean_basin_volumes_Å3": {"Cr": 10.6, "Pd": 15.4, "Au": 17.2}}, "ground_state": {"method": "r²SCAN", "program": "our DFT code", "energy_above_hull_meV_per_atom": 9, "magnetic_order": "ferromagnetic", "kind_of_order_is_decided_in_this_method": false}, "notes_on_the_results": {"notes": ["The remaining notes are on the crystal's structure and ground state.", "The magnetic order is undecided, since the lowest states are too close to rank with confidence."]}, "run_times": {"this_property": ["Our DFT code, r²SCAN single point with Bader charges (11 atoms, 640 k-points, spin-polarised): 93 s on 16 vCPUs (AMD EPYC)."]}}